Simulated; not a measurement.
{"formula": "SrAg2Ga3", "space_group": "Cmcm", "property": "Bader charges", "method": {"name": "r²SCAN, with Bader's analysis of the density", "program": "our DFT code", "known_error": "In our tests on over 100 crystals, our DFT code's and VASP's mean charges of an element differed by 0.01 e in the median, and by about 0.3 e at most, in perchlorates, where our DFT code's match a calculation with all the electrons."}, "notes": ["A Bader charge is not an oxidation state: in a salt it's usually smaller, and in an alloy it also counts how the atoms share the space.", "Our own script averages the atoms' charges, and gives any maximum of the density on a bond between two like atoms of a non-metal or metalloid to those atoms.", "Electrons between the atoms, as in an electride, count as an atom's unless the density has a maximum there."], "structure": {"cell": {"a": 10.439, "b": 8.681, "c": 5.548}, "sites": [["Sr", "4c", 0, 0.1811, 0.25], ["Ag", "8e", 0.278, 0, 0], ["Ga", "4c", 0, 0.5714, 0.25], ["Ga", "8g", 0.1787, 0.7731, 0.25]], "relaxed_in": "r²SCAN", "starting_structure": "a calculated one from the Alexandria database"}, "values": {"mean_charges_e": {"Sr": 1.39, "Ag": -0.44, "Ga": -0.17}, "mean_basin_volumes_Å3": {"Sr": 20.7, "Ag": 21.4, "Ga": 20.7}}, "ground_state": {"method": "r²SCAN", "program": "our DFT code", "energy_above_hull_meV_per_atom": 85, "magnetic_order": "none"}, "run_times": {"this_property": ["Our DFT code, r²SCAN single point with Bader charges (12 atoms, 360 k-points): 15 s on 16 vCPUs (Intel Xeon)."]}}